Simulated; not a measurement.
{"formula": "La2AgSi3", "space_group": "Fmmm", "property": "optical response and colour of a metal", "method": {"name": "r²SCAN", "program": "dft", "known_error": "In our tests on 21 metals, its reflectance near 633 nm missed the measured one by 4 percentage points in the median, but by 19 to 28 in copper, TiN and AuAl₂, and in an earlier test by 38 in VN."}, "notes": ["The spectrum is that of independent particles, without local fields or spin–orbit coupling. The free electrons' damping isn't calculated, but taken as 0.1 eV. The transitions between bands are smeared by 0.1 eV, and their lifetimes, which would smooth peaks and dips, are left out.", "A reflectance is a flat surface's at normal incidence, and the colour is that of its mirror reflection in daylight. They and ε are means over polarisations. The film is free-standing and has that mean ε, and the sunlight is AM1.5G. The sphere is far smaller than the wavelength, and a value for a range is a mean over photon energy. The dip is the lowest clear local minimum from 390 to 750 nm, and its place is only rough.", "r²SCAN misplaces the f levels of La, so the transitions from or to them are unreliable.", "The lowest plasmon is taken as the first energy at which ε₁ rises through zero with an ε₂ under 2, or under 5 if that zero is sharp. The strongest peak of energy loss can lie far higher. Over 8 eV ε₁ often grazes zero, so the plasmon can be many eV wide, and another zero could have counted. Its energy hasn't been tested against measurement."], "caution": "The crystal's structure or ground state is in some doubt; see the notes after the results.", "structure": {"cell": {"a": 8.413, "b": 8.891, "c": 14.522}, "sites": [["La", "8f", 0.25, 0.25, 0.25], ["La", "8h", 0, 0.2428, 0], ["Ag", "8i", 0, 0, 0.3346], ["Si", "8i", 0, 0, 0.1637], ["Si", "16n", 0.2448, 0, 0.0816]], "relaxed_in": "r²SCAN", "starting_structure": "a calculated one from the Open Quantum Materials Database"}, "values": {"unscreened_plasma_energy_of_free_electrons_eV": 2.35, "least_unscreened_plasma_energy_over_polarisations_eV": 2.21, "polarisation_of_plasmon_and_onset": "along a", "lowest_plasmon_eV": 13.5, "interband_onset_eV": null, "reflectance_percent": {"450 nm": 42, "550 nm": 44, "633 nm": 47, "650 nm": 47}, "permittivity_at_633_nm": {"ε1": 6.2, "ε2": 19}, "dip_in_reflectance": {"wavelength_nm": 440, "reflectance_percent": 42}, "interband_ε2": {"0.5 eV": 47, "0.75 eV": 24, "1 eV": 22, "1.25 eV": 22, "1.5 eV": 22, "2 eV": 19, "3 eV": 15, "5 eV": 8.7}, "colour_CIELAB": {"L*": 73, "a*": 1, "b*": 2, "C*": 3}, "sunlight_absorbed_by_an_opaque_piece_percent": 51, "daylight_through_a_10_nm_film_percent": 28, "width_of_hyperbolic_range_eV": 0.0, "absorption_of_a_small_sphere_in_water_um2_per_um3": {"400 to 700 nm": 14, "700 to 1350 nm": 5.7}, "mean_interband_ε2_from_800_to_2500_nm": 25}, "ground_state": {"method": "r²SCAN", "program": "dft", "energy_above_hull_meV_per_atom": 0, "magnetic_order": "none"}, "notes_on_the_results": {"notes": ["The free electrons' plasma energy is 2.35 eV (2.5 along a, 2.2 along b and 2.3 along c). The plasmon is given for light polarised along a, where the crystal conducts best. That polarisation's ε₁ first rises through zero at 0.36 eV, but with an ε₂ of 63 that is too damped to count as a plasmon. The lowest zero that is sharp, or has little loss, is the plasmon at 13.50 eV.", "Up to 8 eV, the mean ε₂ of the transitions between bands has a local peak of 17 at 3.2 eV. For light polarised along a, the ε₂ of the transitions between bands is already over 1 at 0.3 eV, the lowest energy that is looked at, so no onset is given. A clear window, in which it stays under 1 just above the plasmon, is looked for only where the plasmon lies under 5 eV.", "At 633 nm, by axis, ε is 7.4 + 23i along a, 1.3 + 8.9i along b and 9.9 + 23i along c. Depending on the polarisation, it reflects 52% along a, 38% along b and 52% along c, a contrast of 15 points by the unrounded values.", "The absorption of a small sphere of it in water has no strong, clear peak between 0.5 and 5 eV, but rises to 57 μm² per μm³ by 5 eV. The sphere's plasmon needs ε₁ near −3.5 and a small ε₂.", "From 3.28 eV to 4.41 eV, ε₁ is negative for one polarisation and positive for another, and that is the widest of several such stretches. But to count as hyperbolic it has to be larger in size than ε₂ in both, and no such range is 0.05 eV wide. Within that stretch it comes nearest at 3.76 eV, where ε is −6.4 + 13i along a, 4.2 + 10i along b and −5.6 + 12i along c.", "The remaining notes are on the crystal's structure and ground state.", "Only estimates put some other structures of this formula higher, so one may still be lower. They rest partly on a stored DFT result in the DFT code's r²SCAN+rVV10, shifted by a fit to the scale of the DFT code's r²SCAN, and partly on a structure that a learned potential relaxed, and DFT didn't."]}, "run_times": {"this_property": ["r²SCAN single point with independent-particle optics (12 atoms, 200 k-points, 125 empty bands): 58 min on 4 vCPUs (AMD EPYC)."]}}